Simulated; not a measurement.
{"material": "amorphous SiO₂/largely crystalline HfO₂ with an oxide layer of 75% Sn and 25% Ca", "family": "dipole layers between amorphous silica and largely crystalline hafnia", "design": {"dopant": "Ca", "codopant": "Sn", "share": 75}, "added_cations_1e14_per_cm2": {"Ca": 1.81, "Sn": 5.44}, "method": "Learned potentials made this structure. NEP89 quenched the two films, and PET-MAD relaxed them, and then, with every mass set to 25 u, melted the middle of the stack at 5000 K, held it at 3200 K for 4.5 ps, cooled it to 1400 K in 9 ps and then to 100 K, and relaxed it. r²SCAN at 500 eV (PAW, Γ point, dipole correction) then relaxed it for up to 12 steps, towards 0.12 eV/Å. Atoms tagged 0 stayed where the potentials put them, and those tagged 2 moved as one body. The undoped stacks' and crystalline oxides' values were calculated beforehand in the DFT code, with the same PAW files. A threshold shift is the vacuum step of a blank, which is the same stack with a layer of HfO₂, less this stack's.", "check_against_measurements": "This method missed its check: for six elements, differences between mean shifts were 0.32 V off, where 0.25 was allowed and predicting no change gives 0.44. That supports a large change's direction, and not its size. The other quantities are unchecked. No measured shift was compared for Ca. No measured shift was compared for Sn.", "limits": "There is no silicon channel, gate metal or fixed charge, and the layer was put at the interface by hand. The potentials have no explicit long-range electrostatics. PET-MAD's energies favour large dipoles more than r²SCAN's do, so it probably exaggerates differences between layers. The slab's free faces can set its gap. The melt's height is fixed by an assumed volume for each oxide, which the added thickness mostly repeats.", "note": "This is one small glass. Its step scatters from glass to glass by 0.6 to 1.2 V, depending on the layer, so only the mean of many is a prediction. A state's shares are as the DFT code divides it among the atoms, and another division would give other shares.", "zero_of_the_shifts": "The blank only adds HfO₂ to HfO₂, which should shift nothing, yet its vacuum step lies 0.26 ± 0.05 V from that of the stack with no layer, for an unknown cause. So the zero of these shifts is unsure by about that much, and those from the blank were mostly more negative than the measured ones. This layer's mean shift is negative from the blank and positive from the stack with no layer, so the calculation doesn't show which way it moves a threshold.", "threshold_shift_of_all_cells_V": {"mean": -0.205, "standard_error": 0.081, "cells": 120, "mean_from_the_stack_with_no_layer": 0.043}, "r2SCAN": {"vacuum_step_hafnia_less_silica_eV": -1.465, "slab_gap_eV": 2.519, "highest_filled_state_shares": {"Si": 0.04, "O": 0.95, "Hf": 0.0, "Sn": 0.0, "Ca": 0.01}, "lowest_empty_state_shares": {"Si": 0.03, "O": 0.58, "Hf": 0.03, "Sn": 0.35, "Ca": 0.01}, "threshold_shift_V": 0.504, "largest_force_left_eV_per_angstrom": 0.107, "dopants": {"Ca": {"effective_coordination_number": 4.98, "oxygen_bond_angstrom": 2.404, "share_of_its_oxygens_on_Si": 0.83, "share_of_its_oxygens_on_Hf": 0.33}, "Sn": {"effective_coordination_number": 4.9, "oxygen_bond_angstrom": 2.012, "share_of_its_oxygens_on_Si": 0.5, "share_of_its_oxygens_on_Hf": 0.36}}, "Si_O_Si_bridges": 40, "oxygens_on_one_Si": 17, "O_O_bonds": 0}, "structure_from_the_learned_potentials": {"cell_angstrom": [10.5, 10.5, 29.0], "elements": "Si O Si O O Si Si O Si O O O O Si O Si O O O O Si O Si O O Si Si Si O O O O Si O O Si O O O Si O O O Si O Si O O O O O O O Si Si O O O O O O O Si Si Si O Si O O Si O O Hf Hf Hf Hf Hf O O O Hf Hf O Hf Hf O O O O O O Hf O O O O O O Hf Hf O Hf O O O O O O Hf O O O Hf O Hf O Hf Hf O O O O O Hf O Hf O O O O O Hf Hf O Hf Hf O O O O O O O O O O Sn Ca O Sn O O O Sn O O O O Ca Sn Sn O O Sn O O", "tags": "1111001010010000000001011110000101010010101000101011001100011111111100112221222221112211211212121111121211121212221211212212121212211221211121221111111111111111111111", "positions_angstrom": [[7.36, 4.821, 9.001], [4.342, 10.417, 10.876], [0.86, 1.722, 11.212], [0.194, 1.352, 12.633], [0.617, 8.298, 5.686], [5.634, 7.336, 8.367], [5.924, 3.829, 11.535], [6.863, 6.361, 8.816], [1.02, 10.31, 16.308], [8.092, 10.269, 7.762], [0.619, 5.64, 5.822], [4.813, 7.998, 9.603], [3.835, 1.949, 5.196], [0.667, 4.243, 6.652], [4.625, 6.351, 7.541], [8.202, 0.136, 6.168], [4.425, 3.103, 7.437], [7.179, 9.641, 5.356], [0.771, 4.534, 8.25], [8.822, 2.155, 8.396], [4.677, 1.736, 8.276], [6.371, 4.005, 9.989], [8.435, 2.931, 7.03], [1.711, 8.57, 9.89], [7.098, 3.46, 12.572], [2.16, 6.206, 12.191], [3.896, 1.468, 11.012], [1.352, 7.004, 6.282], [7.817, 1.752, 6.045], [5.42, 7.312, 5.194], [9.778, 3.491, 6.33], [9.68, 8.869, 9.853], [3.579, 0.453, 5.839], [0.165, 3.439, 14.63], [2.006, 3.444, 6.219], [5.092, 8.961, 10.886], [9.753, 10.49, 5.687], [1.272, 7.04, 7.915], [4.681, 8.291, 12.278], [5.799, 8.831, 5.761], [6.719, 9.085, 10.791], [2.869, 7.014, 5.733], [2.471, 1.731, 11.763], [7.788, 0.97, 8.811], [6.238, 1.427, 8.6], [0.658, 9.84, 6.184], [8.854, 4.686, 9.621], [2.009, 0.063, 5.629], [0.3, 6.069, 10.177], [0.725, 9.852, 7.793], [8.006, 0.808, 10.393], [6.471, 0.363, 12.599], [3.978, 0.544, 7.417], [3.627, 3.347, 6.042], [0.26, 4.934, 13.943], [0.761, 0.582, 10.085], [5.976, 8.555, 7.354], [4.214, 4.76, 5.443], [7.401, 4.099, 7.553], [10.204, 0.691, 15.787], [6.778, 6.917, 14.223], [3.722, 2.006, 9.528], [10.467, 4.51, 9.677], [1.562, 6.998, 9.549], [7.536, 10.272, 11.541], [5.186, 5.187, 11.957], [0.492, 9.605, 9.396], [1.339, 4.845, 12.683], [4.566, 9.791, 5.278], [4.319, 6.324, 5.938], [0.428, 3.2, 10.558], [2.661, 6.263, 10.616], [6.814, 4.523, 22.274], [9.402, 2.77, 23.372], [4.151, 9.772, 23.365], [1.588, 7.823, 14.598], [9.404, 9.77, 23.37], [8.255, 1.023, 23.798], [5.405, 6.271, 21.789], [2.684, 6.272, 21.985], [1.568, 4.523, 22.276], [2.646, 0.966, 18.497], [9.264, 2.874, 17.653], [10.454, 2.748, 19.536], [9.401, 6.269, 23.372], [5.446, 4.526, 23.749], [8.57, 4.996, 16.167], [4.109, 4.276, 19.642], [0.195, 8.025, 23.738], [3.836, 6.54, 18.543], [0.814, 10.404, 18.026], [1.568, 8.023, 22.269], [0.748, 6.041, 15.039], [8.254, 4.523, 23.8], [8.361, 7.853, 16.551], [0.194, 4.518, 23.746], [0.991, 8.649, 16.467], [1.335, 1.022, 20.179], [2.652, 4.646, 18.314], [7.957, 4.511, 18.018], [1.612, 2.824, 18.311], [6.817, 8.018, 22.27], [4.665, 2.053, 14.56], [2.681, 2.775, 21.989], [3.515, 9.491, 18.571], [2.376, 0.734, 16.372], [3.221, 6.393, 13.458], [0.156, 2.765, 21.79], [2.619, 7.906, 17.656], [7.936, 6.269, 21.978], [6.197, 7.987, 20.082], [5.402, 2.781, 21.789], [6.818, 1.023, 22.271], [2.681, 9.774, 21.977], [10.373, 9.939, 19.737], [5.444, 1.024, 23.737], [7.563, 8.128, 18.261], [5.27, 9.958, 19.659], [8.255, 8.016, 23.798], [6.648, 4.436, 20.173], [7.93, 2.774, 21.984], [3.004, 8.026, 23.796], [9.267, 8.153, 19.368], [4.152, 2.774, 23.375], [1.281, 8.082, 20.102], [1.565, 1.022, 22.271], [1.318, 6.236, 18.014], [3.004, 1.021, 23.796], [1.343, 4.664, 20.135], [0.153, 9.774, 21.785], [5.445, 8.023, 23.741], [5.395, 6.012, 19.699], [5.381, 2.615, 19.659], [3.004, 4.526, 23.806], [4.153, 6.273, 23.374], [0.192, 6.382, 19.689], [5.404, 9.768, 21.782], [9.342, 5.588, 13.415], [9.344, 1.089, 19.732], [3.994, 1.085, 20.073], [0.16, 6.268, 21.792], [9.385, 4.742, 19.422], [0.195, 1.018, 23.744], [7.927, 9.77, 21.988], [4.454, 1.772, 17.86], [1.342, 9.976, 14.406], [9.118, 2.63, 15.676], [9.562, 7.57, 11.669], [8.795, 9.651, 12.313], [5.09, 2.894, 16.36], [8.449, 1.332, 14.225], [1.219, 7.484, 12.535], [6.456, 9.704, 18.098], [9.857, 10.362, 13.84], [6.982, 2.848, 15.509], [6.804, 6.233, 18.223], [4.947, 2.497, 11.71], [3.217, 7.708, 15.83], [2.227, 1.723, 14.237], [6.549, 1.95, 13.726], [5.175, 6.665, 13.229], [3.633, 4.203, 16.634], [6.322, 3.381, 17.939], [8.642, 6.716, 14.995], [6.549, 1.018, 20.163], [9.824, 8.281, 14.235]]}, "structure_after_r2SCAN": {"cell_angstrom": [10.5, 10.5, 29.0], "elements": "Si O Si O O Si Si O Si O O O O Si O Si O O O O Si O Si O O Si Si Si O O O O Si O O Si O O O Si O O O Si O Si O O O O O O O Si Si O O O O O O O Si Si Si O Si O O Si O O Hf Hf Hf Hf Hf O O O Hf Hf O Hf Hf O O O O O O Hf O O O O O O Hf Hf O Hf O O O O O O Hf O O O Hf O Hf O Hf Hf O O O O O Hf O Hf O O O O O Hf Hf O Hf Hf O O O O O O O O O O Sn Ca O Sn O O O Sn O O O O Ca Sn Sn O O Sn O O", "tags": "1111001010010000000001011110000101010010101000101011001100011111111100112221222221112211211212121111121211121212221211212212121212211221211121221111111111111111111111", "positions_angstrom": [[7.364, 4.827, 8.988], [4.383, 10.504, 10.854], [0.874, 1.802, 11.184], [0.158, 1.505, 12.595], [0.617, 8.298, 5.686], [5.634, 7.336, 8.367], [5.949, 3.896, 11.49], [6.863, 6.361, 8.816], [1.202, 10.642, 16.22], [8.092, 10.269, 7.762], [0.619, 5.64, 5.822], [4.847, 8.044, 9.603], [3.835, 1.949, 5.196], [0.667, 4.243, 6.652], [4.625, 6.351, 7.541], [8.202, 0.136, 6.168], [4.425, 3.103, 7.437], [7.179, 9.641, 5.356], [0.771, 4.534, 8.25], [8.822, 2.155, 8.396], [4.677, 1.736, 8.276], [6.35, 4.007, 9.934], [8.435, 2.931, 7.03], [1.711, 8.608, 9.876], [7.183, 3.508, 12.446], [2.208, 6.312, 12.215], [3.914, 1.547, 10.999], [1.352, 7.004, 6.282], [7.817, 1.752, 6.045], [5.42, 7.312, 5.194], [9.778, 3.491, 6.33], [9.687, 8.962, 9.884], [3.579, 0.453, 5.839], [0.095, 3.704, 14.653], [2.006, 3.444, 6.219], [5.082, 9.025, 10.881], [9.753, 10.49, 5.687], [1.272, 7.04, 7.915], [4.571, 8.379, 12.252], [5.799, 8.831, 5.761], [6.71, 9.118, 10.908], [2.869, 7.014, 5.733], [2.48, 1.788, 11.75], [7.788, 0.97, 8.811], [6.238, 1.427, 8.6], [0.658, 9.84, 6.184], [8.854, 4.706, 9.618], [2.009, 0.063, 5.629], [0.294, 6.126, 10.165], [0.725, 9.852, 7.793], [7.998, 0.816, 10.391], [6.483, 0.52, 12.623], [3.978, 0.544, 7.417], [3.627, 3.347, 6.042], [0.256, 5.201, 13.996], [0.791, 0.641, 10.075], [5.976, 8.555, 7.354], [4.214, 4.76, 5.443], [7.401, 4.099, 7.553], [10.321, 0.967, 15.809], [6.813, 7.169, 14.08], [3.712, 2.048, 9.511], [10.468, 4.566, 9.672], [1.569, 7.033, 9.542], [7.525, 10.344, 11.593], [5.315, 5.304, 11.915], [0.506, 9.661, 9.396], [1.291, 5.016, 12.704], [4.566, 9.791, 5.278], [4.319, 6.324, 5.938], [0.459, 3.276, 10.555], [2.662, 6.32, 10.622], [7.012, 5.055, 22.168], [9.599, 3.302, 23.267], [4.349, 10.304, 23.26], [1.686, 8.048, 14.608], [9.601, 10.301, 23.264], [8.452, 1.555, 23.692], [5.602, 6.803, 21.684], [2.881, 6.804, 21.879], [1.765, 5.055, 22.171], [2.839, 1.441, 18.392], [9.403, 3.336, 17.591], [10.659, 3.224, 19.449], [9.598, 6.8, 23.266], [5.643, 5.058, 23.643], [8.695, 5.684, 16.283], [4.311, 4.797, 19.535], [0.392, 8.557, 23.633], [4.014, 7.048, 18.463], [1.082, 10.783, 17.955], [1.765, 8.555, 22.163], [0.915, 6.26, 15.042], [8.451, 5.055, 23.695], [8.22, 8.556, 16.27], [0.392, 5.05, 23.641], [1.107, 8.988, 16.444], [1.524, 1.532, 20.064], [2.854, 5.136, 18.208], [8.119, 5.012, 18.017], [1.802, 3.313, 18.194], [7.014, 8.55, 22.165], [4.832, 2.402, 14.563], [2.878, 3.307, 21.883], [3.75, 9.99, 18.475], [2.535, 1.114, 16.252], [3.3, 6.37, 13.462], [0.354, 3.297, 21.685], [2.79, 8.402, 17.625], [8.133, 6.801, 21.873], [6.389, 8.532, 19.972], [5.599, 3.313, 21.684], [7.015, 1.555, 22.165], [2.878, 10.305, 21.872], [10.566, 10.405, 19.639], [5.641, 1.556, 23.632], [7.726, 8.666, 18.111], [5.478, 10.489, 19.558], [8.452, 8.548, 23.692], [6.852, 4.968, 20.051], [8.127, 3.306, 21.878], [3.202, 8.558, 23.69], [9.476, 8.637, 19.162], [4.349, 3.306, 23.269], [1.485, 8.581, 19.98], [1.763, 1.554, 22.165], [1.517, 6.707, 17.927], [3.202, 1.553, 23.691], [1.57, 5.176, 20.034], [0.351, 10.306, 21.679], [5.642, 8.555, 23.636], [5.582, 6.549, 19.601], [5.546, 3.128, 19.562], [3.201, 5.058, 23.7], [4.35, 6.805, 23.269], [0.385, 6.863, 19.583], [5.601, 10.3, 21.676], [9.379, 5.923, 13.474], [9.552, 1.562, 19.606], [4.168, 1.607, 19.978], [0.358, 6.8, 21.686], [9.61, 5.212, 19.363], [0.392, 1.55, 23.639], [8.125, 10.302, 21.883], [4.643, 2.237, 17.755], [1.439, 10.28, 14.391], [9.204, 2.733, 15.72], [9.651, 7.704, 11.697], [8.794, 9.756, 12.381], [5.302, 3.365, 16.275], [8.463, 1.393, 14.34], [1.358, 7.657, 12.55], [6.678, 10.281, 18.015], [9.926, 10.551, 13.833], [7.196, 3.271, 15.387], [6.985, 6.767, 18.153], [4.914, 2.619, 11.705], [3.345, 8.087, 15.778], [2.409, 2.016, 14.16], [6.668, 2.115, 13.731], [5.198, 6.787, 13.172], [3.881, 4.702, 16.541], [6.503, 3.86, 17.834], [8.623, 7.154, 14.96], [6.74, 1.565, 20.065], [10.003, 8.522, 14.239]]}, "run_times": ["melt and quench of 2 cells with the learned potential PET-MAD, 64 runs (166 atoms): 2,030 to 5,473 s each on 4 vCPUs (AMD EPYC, Intel Xeon).", "r²SCAN relaxation, 126 runs (166 atoms): 122 to 878 s each on 16 vCPUs (AMD EPYC, Intel Xeon).", "HSE06 single point, 4 runs (166 atoms): 543 to 712 s each on 16 vCPUs (AMD EPYC, Intel Xeon)."]}